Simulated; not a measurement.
{"formula": "MgGeSe2", "space_group": "P-3m1", "property": "relaxed structure and formation energy", "method": {"name": "r²SCAN", "program": "dft", "known_error": "On compounds other than oxides and halides in our tests, it missed measured formation enthalpies by 0.06 eV per atom and volumes by 1.6% on average. Its competing phases and elements may have used any of our builds. Put on one zero, their energies agreed within 0.13 meV per atom in nine of ten, but about one magnetic run in fifty ended in another state."}, "notes": ["A learned potential took the relaxation's first steps, and DFT finished it. No distortion of lower symmetry was looked for, except any that an order of spins or orbitals brings, so the crystal may be unstable against one.", "The hull is built from a list of measured and predicted phases of these elements, in the same method. Most of those were relaxed by a learned potential and then loosely by DFT, which in a few left the potential's cell as it was.", "The formation energy is relative to hcp Mg, diamond Ge and trigonal Se.", "Our list of phases has no other structure of this formula, so none was compared.", "The gap in r²SCAN is typically 20 to 30% too narrow, by our tests."], "values": {"formation_energy_eV_per_atom": -0.726, "energy_above_hull_meV_per_atom": 142, "cohesive_energy_eV_per_atom": 3.39, "band_gap_eV": 1.13, "gap_is_direct": true, "least_direct_gap_eV": 1.13, "density_g_per_cm3": 4.82, "volume_Å3_per_atom": 21.97, "magnetic_order": "none", "dimensions_of_bonding": 3, "is_polar": false, "nearest_neighbours_Å": {"Mg–Se": 2.76, "Ge–Se": 2.85}, "neighbours": {"Mg": "6 Se at 2.76 Å [MgSe₆ octahedron]", "Ge": "6 Se at 2.85 Å [GeSe₆ octahedron]", "Se": "3 Mg at 2.76 Å and 3 Ge at 2.85 Å"}, "shortest_distances_of_other_pairs_Å": {"Mg–Ge": 3.29, "Mg–Mg": 3.93, "Ge–Ge": 3.93}, "lowest_mixture_of_other_formulas": [{"formula": "Mg2GeSe4", "space_group": "Pnma", "share_of_atoms": 0.875, "formation_energy_eV_per_atom": -0.992, "structure_is_from": "the Materials Project"}, {"formula": "Ge", "share_of_atoms": 0.125}], "energy_above_that_mixture_meV_per_atom": 142}, "structure": {"cell": {"a": 3.927, "c": 6.58}, "sites": [["Mg", "1a", 0, 0, 0], ["Ge", "1b", 0, 0, 0.5], ["Se", "2d", "1/3", "2/3", 0.238]], "relaxed_in": "r²SCAN", "before_relaxation": {"source": "a calculated one from the Alexandria database", "space_group": "P-3m1", "cell": {"a": 3.956, "c": 6.61}, "sites": [["Mg", "1a", 0, 0, 0], ["Ge", "1b", 0, 0, 0.5], ["Se", "2d", "1/3", "2/3", 0.2381]]}}, "notes_on_the_results": {"notes": ["Through its 6 Se, Mg shares faces with 2 Ge, edges with 6 Mg, and corners with 12 Ge. Through its 6 Se, Ge shares faces with 2 Mg, edges with 6 Ge, and corners with 12 Mg.", "No moments survive from a start with parallel spins.", "The band gap is direct, at A."]}, "run_times": {"relaxation_and_ground_state": ["The learned potential PET-MAD, first guess at the structure, which DFT may not use (4 atoms): 21 s on 4 vCPUs (AMD EPYC).", "r²SCAN single point, 2 runs (4 atoms): 7 s (144 k-points, spin-polarised) and 7 s (450 k-points) on 4 vCPUs (AMD EPYC).", "r²SCAN relaxation (4 atoms, 144 k-points, 4 steps): 8 s on 4 vCPUs (AMD EPYC).", "r²SCAN single point with band energies, 2 runs (4 atoms, 144 k-points): 6 s (bands at 11 k-points) and 10 s (bands at 99 k-points) on 4 vCPUs (AMD EPYC).", "Together these used 3.9 vCPU-minutes."]}}